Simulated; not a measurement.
{"formula": "Ba2Mg6ZnIn", "space_group": "R-3m", "property": "relaxed structure and formation energy", "method": {"name": "r²SCAN", "program": "dft", "known_error": "On alloys and other crystals with few anions or none in our tests, it missed measured formation enthalpies by 0.05 eV per atom and volumes by 1.5% on average. Its competing phases and elements may have used any of our builds. Put on one zero, their energies agreed within 0.13 meV per atom in nine of ten, but about one magnetic run in fifty ended in another state."}, "notes": ["A learned potential took the relaxation's first steps, and DFT finished it. No distortion of lower symmetry was looked for, except any that an order of spins or orbitals brings, so the crystal may be unstable against one.", "The hull is built from a list of measured and predicted phases of these elements, in the same method. Most of those were relaxed by a learned potential and then loosely by DFT, which in a few left the potential's cell as it was.", "The states at the Fermi level are averaged over about 0.1 eV.", "Our list of phases has no other structure of this formula, so none was compared."], "structure": {"cell": {"a": 7.269, "c": 19.661}, "sites": [["Ba", "6c", 0, 0, 0.2074], ["Mg", "18h", 0.1394, 0.8606, 0.6192], ["Zn", "3a", 0, 0, 0], ["In", "3b", 0, 0, 0.5]], "relaxed_in": "r²SCAN", "before_relaxation": {"source": "a calculated one from the Alexandria database", "space_group": "R-3m", "cell": {"a": 7.32, "c": 19.656}, "sites": [["Ba", "6c", 0, 0, 0.2064], ["Mg", "18h", 0.1391, 0.8609, 0.6194], ["Zn", "3a", 0, 0, 0], ["In", "3b", 0, 0, 0.5]]}}, "values": {"formation_energy_eV_per_atom": -0.136, "energy_above_hull_meV_per_atom": 75, "cohesive_energy_eV_per_atom": 1.96, "band_gap_eV": 0.0, "states_at_fermi_level_per_eV_per_atom": 0.46, "unenhanced_sommerfeld_coefficient_mJ_per_K2_per_mol_of_atoms": 1.08, "density_g_per_cm3": 3.33, "volume_Å3_per_atom": 29.99, "magnetic_order": "none", "dimensions_of_bonding": 3, "is_polar": false, "nearest_neighbours_Å": {"Mg–Zn": 2.61, "Mg–In": 2.93, "Ba–Mg": 3.84}, "neighbours": {"Ba": "12 Mg (3 at 3.84, 6 at 3.96 and 3 at 3.98 Å), 1 Zn at 4.08 Å, 3 In at 4.27 Å and 3 Ba at 4.49 Å", "Mg": "1 Zn at 2.61 Å, 1 In at 2.93 Å, 4 Mg (2 at 3.04 and 2 at 3.07 Å) and 4 Ba (1 at 3.84, 2 at 3.96 and 1 at 3.98 Å)", "Zn": "6 Mg at 2.61 Å and 2 Ba at 4.08 Å", "In": "6 Mg at 2.93 Å and 6 Ba at 4.27 Å [icosahedron]"}, "lowest_mixture_of_other_formulas": [{"formula": "BaMg9Zn2", "space_group": "I4_1/amd", "share_of_atoms": 0.6, "formation_energy_eV_per_atom": -0.113, "structure_is_from": "Alexandria"}, {"formula": "BaMgIn", "space_group": "P4/nmm", "share_of_atoms": 0.189, "formation_energy_eV_per_atom": -0.439, "structure_is_from": "Alexandria"}, {"formula": "Ba2MgIn", "space_group": "Cmcm", "share_of_atoms": 0.148, "formation_energy_eV_per_atom": -0.375, "structure_is_from": "Alexandria"}, {"formula": "Ba6Mg23", "space_group": "Fm-3m", "share_of_atoms": 0.063, "formation_energy_eV_per_atom": -0.084, "structure_is_from": "the Materials Project"}], "energy_above_that_mixture_meV_per_atom": 75}, "notes_on_the_results": {"notes": ["The formation energy is relative to bcc Ba, hcp Mg, hcp Zn and tetragonal In.", "No moments survive from a start with parallel spins."]}, "run_times": {"relaxation_and_ground_state": ["The learned potential PET-MAD, first guess at the structure, which DFT may not use (10 atoms): 12 s on 4 vCPUs (AMD EPYC).", "r²SCAN single point, 4 runs (10 atoms): from 11 s (5×5×5 k-mesh, light settings) to 27 s (50 k-points, spin-polarised) on 4 vCPUs (Intel Xeon), summing to 85 s.", "r²SCAN relaxation (10 atoms, 162 k-points, 5 steps): 13 s on 16 vCPUs (Intel Xeon).", "r²SCAN single point with band energies (10 atoms, 196 k-points, bands at 101 k-points): 10 s on 16 vCPUs (Intel Xeon).", "Together these used 13 vCPU-minutes."]}}